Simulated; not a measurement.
{"formula": "CuS3Br", "space_group": "Pmna", "property": "orbital make-up of the electronic states", "method": {"name": "r²SCAN, with Löwdin's projections of the states", "program": "our DFT code", "known_error": "In our tests on 61 crystals, our DFT code and VASP agreed within 0.05 eV on a centre and 1 point on a share nine times in ten, but another choice of orbitals often changes a share by 10 to 60% of itself, and typically moves a centre by 0.1 eV, or by 0.3 for an early metal's d and 0.7 for a metal's p."}, "notes": ["Our DFT code projects the states on free atoms' orbitals, made orthogonal by Löwdin's method, and our own script averages over energy, so counts and shares are approximate.", "A shell's centre is the mean energy of the middle 80% of its filled states, over all its element's atoms, and its marks are the means around their 10% and 90% points. Its count includes its share of the bonds, so a formally empty shell has one too.", "Energies are from the valence-band top, and states are counted down to −12 eV, or −17 for S 3p and Br 4p. A shell may have gaps between its marks, so its centre is a mean and needn't be a level. Weight in a distant band can pull a mark far out, and the centre too.", "The shares of the highest filled and the lowest empty state are means over any states that are degenerate with them. Those within 0.3 eV can differ, since a flatter band nearby can outweigh that state.", "The rest of the states lies in shells that aren't named, such as most elements' outer s, or in no orbital, as between the atoms. Most metals' empty p shells aren't projected on, so their neighbours' counts and shares take in part of that weight.", "These states are calculated without spin–orbit coupling, which would split Br 4p.", "The remaining notes are on the crystal's structure and ground state.", "r²SCAN binds monovalent Cu in halides too weakly against divalent Cu and the metal, by 0.3 to 0.5 eV for each Cu atom in our tests against measurement. So it makes the real CuCl, CuBr and CuI unstable, and halides with less Cu too stable.", "r²SCAN puts Cu's and Ag's filled d levels too high, so such a compound's gap is typically 0.6 to 1.1 eV too narrow, and can close."], "values": {"filled_shells": {"Cu 3d": {"electrons_per_atom": 9.7, "centre_eV": -1.43, "lower_mark_eV": -3.2, "upper_mark_eV": -0.4}, "S 3p": {"electrons_per_atom": 4.0, "centre_eV": null, "lower_mark_eV": null, "upper_mark_eV": -1.1}, "Br 4p": {"electrons_per_atom": 5.6, "centre_eV": -2.46, "lower_mark_eV": -4.3, "upper_mark_eV": -0.6}}, "shares_within_0.3_eV_of_the_valence_band_top_percent": {"Cu 3d": 54, "S 3p": 24, "Br 4p": 20, "the rest": 2}, "shares_within_0.3_eV_of_the_conduction_band_bottom_percent": {"S 3p": 71, "Cu 3d": 5, "Br 4p": 2, "the rest": 21}, "shares_of_the_highest_filled_state_percent": {"Cu 3d": 52, "Br 4p": 27, "S 3p": 20, "the rest": 1}, "shares_of_the_lowest_empty_state_percent": {"S 3p": 65, "Cu 3d": 8, "Br 4p": 1, "the rest": 26}}, "structure": {"cell": {"a": 13.243, "b": 4.669, "c": 7.333}, "sites": [["Cu", "4g", 0.25, 0.3024, 0.25], ["S", "4h", 0, 0.3435, 0.2445], ["S", "8i", 0.1222, 0.43, 0.8602], ["Br", "4e", 0.3193, 0, 0]], "relaxed_in": "r²SCAN", "starting_structure": "a guess, made by putting other elements into another crystal's structure, and relaxing or resizing it with learned potentials"}, "ground_state": {"method": "r²SCAN", "program": "our DFT code", "energy_above_hull_meV_per_atom": 42, "magnetic_order": "none"}, "notes_on_the_results": {"notes": ["Part of S 3p lies far down, among the s bands, which pull its lower mark down to −9.1 eV, and can pull its centre too, which comes out at −4.42 eV, so neither is given as a value."]}, "run_times": {"this_property": ["Our DFT code, r²SCAN single point with density of states (20 atoms, 72 k-points, 480-point k-mesh for the density of states): 41 s on 16 vCPUs (Intel Xeon)."]}}